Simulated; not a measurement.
{"formula": "ZrSiO4", "space_group": "I4_1/amd", "property": "a dopant's or impurity's charge states, levels and formation energy", "of": {"defect": "Zn on Si's site"}, "series": ["Guests on Si's site in ZrSiO4 (I4_1/amd)", "Zn on Si's site in different crystals"], "results": {"r²SCAN": {"method": {"name": "r²SCAN supercell at one k-point, searched from several starting structures in PBEsol, corrected for its size, and set against HSE06's band edges, with the energies of the states that are stable or nearly so from a larger supercell of 252 atoms", "program": "VASP 6.6.1 for the supercells and the alignment of the band edges, and our DFT code for the host's permittivities, gap in HSE06 and competing phases, with our own scripts for the search, the relaxations and the size correction", "known_error": "As it's run here, against 16 measured levels of s and p elements on a site (12 in Si or Ge), this method was 0.09 eV off on average, or 7% of the gap (34% at worst), where guessing mid-gap is 31% off. That passed our mark. It gave no value for 2 more. The tests of the method as it's run here weren't blind: the calculation, and our rules for which values count, were refined after results on those cases had been seen, though nothing was fitted to them. Localised holes have come out as much as 0.8 eV too deep, which for Zn in Ga₂O₃ was 108% of the measured depth. Formation energies were checked only for 8 interstitial 3d metals in Si, and were 0.43 eV (16%) from measured ones on average, and mostly too low.", "formation_energies": "They are VASP's, all lowered by 0.08 eV, which is our DFT code's difference from it on single points at a charge of −2, each with its own elements. That is because VASP's PAW files here are lighter."}, "values": {"host_band_gap_in_HSE06_eV": 6.45, "stable_charges": [0, -1, -2], "further_charges_may_be_stable": true, "transition_levels": [{"charges": "0/-1", "above_valence_band_eV": null, "below_conduction_band_eV": null}, {"charges": "-1/-2", "rests_on": "the carrier's orbital in the distorted cell without it, which avoids self-interaction", "above_valence_band_eV": 2.04, "below_conduction_band_eV": 4.41, "kind": "hole localised at the defect"}], "formation_energy_with_fermi_level_at_valence_band_top_eV": {"0": null, "-1": 5.83, "-2": 7.87}, "formation_energy_with_fermi_level_in_mid_gap_eV": 1.42, "growth_for_these_energies": {"favours_the_defect": "most", "chemical_potentials_from_elements_at_0_K_eV": {"Zn": -2.18, "Si": -7.11}, "in_equilibrium_with": ["O₂ gas at 1000 K and 1 bar", "solid ZnO from the Materials Project", "solid ZrO₂ from the Materials Project"]}, "unpaired_electrons": {"0": 2, "-1": 1, "-2": 0}}, "bader_charges": {"method": "Bader's partition of r²SCAN's density in our DFT code, on VASP's structures and spins, in units of e. They are usually much smaller than formal charges.", "by_the_cell's_charge": {"0": {"guest": 1.52, "atom_that_it_replaces": 3.32, "nearest_neighbours": [{"element": "O", "count": 4, "mean_charge": -1.1, "in_the_perfect_crystal": -1.52}]}, "−2": {"guest": 1.34, "atom_that_it_replaces": 3.32, "nearest_neighbours": [{"element": "O", "count": 4, "mean_charge": -1.27, "in_the_perfect_crystal": -1.52}]}}}, "second_code": {"method": "Our DFT code repeated the stable states in r²SCAN as single points on VASP's structures and spins, with its own PAW files and its own energies of the elements. It then searched each for a lower electronic state, with the spin free and the atoms held. The structures, the band edges, any change in a larger supercell and any hydrogen-like estimate are taken from the first calculation, so those aren't checked. For a localised carrier only the closed shell at its structure was repeated, since its energy is taken from that.", "levels_above_valence_band": {"(−1/−2)": {"VASP_eV": 2.04, "dft_eV": 2.01, "difference_as_percent_of_the_gap": -0.5}}, "formation_energy_from_the_elements_in_mid_gap": {"VASP_eV": 6.42, "dft_eV": 6.34, "difference_as_percent": -1.3}, "search_by_charge": {"0": "It found no state more than 0.05 eV lower.", "−2": "It found no state more than 0.05 eV lower."}}}, "HSE06": {"method": {"name": "HSE06 supercell at one k-point, with the atoms relaxed from where r²SCAN left them after a search in PBEsol, and also from where the other hybrid did, and corrected for its size, with r²SCAN's changes of energy in a larger supercell of 252 atoms", "program": "Our DFT code, after the semilocal runs in VASP 6.6.1, with our own scripts for the search, the relaxations and the size correction", "known_error": "As it's run here, against 18 measured levels of s and p elements on a site (13 in Si or Ge), this method was 0.08 eV off on average, or 9% of the gap (36% at worst), and mostly too high, where guessing mid-gap is 32% off. That passed our mark. The tests of the method as it's run here weren't blind: the calculation, and our rules for which values count, were refined after results on those cases had been seen, though nothing was fitted to them. It usually binds a localised hole less deeply than the study in r²SCAN does."}, "values": {"host_band_gap_eV": 6.46, "stable_charges": null, "transition_levels": [{"charges": "0/-1", "above_valence_band_eV": null, "below_conduction_band_eV": null}, {"charges": "-1/-2", "above_valence_band_eV": 1.46, "below_conduction_band_eV": 5.0}], "capture_of_a_carrier": {"charge_before": -1, "captures": "electron", "zero_phonon_line_eV": 5.0, "relaxation_energy_eV": 1.31, "mean_phonon_energy_meV": 57, "huang_rhys_factor": 23.0, "classical_barrier_to_nonradiative_capture_eV": 2.61, "emission_peak_if_radiative_eV": 3.69, "emission_width_at_300_K_eV": 0.72}}}, "DD-RSH-CAM": {"method": {"name": "DD-RSH-CAM supercell at one k-point, with the atoms relaxed from where r²SCAN left them after a search in PBEsol, and also from where the other hybrid did, and corrected for its size, with r²SCAN's changes of energy in a larger supercell of 252 atoms", "program": "Our DFT code, after the semilocal runs in VASP 6.6.1, with our own scripts for the search, the relaxations and the size correction", "known_error": "As it's run here, against 16 measured levels of s and p elements on a site (13 in Si or Ge), this method was 0.10 eV off on average, or 10% of the gap (42% at worst), and mostly too high, where guessing mid-gap is 31% off. That passed our mark. It gave no value for 2 more. The tests of the method as it's run here weren't blind: the calculation, and our rules for which values count, were refined after results on those cases had been seen, though nothing was fitted to them. Localised holes have come out over 1 eV too deep, which for Li in MgO is over 150% of the measured depth."}, "values": {"host_band_gap_eV": 8.0, "stable_charges": null, "transition_levels": [{"charges": "0/-1", "above_valence_band_eV": null, "below_conduction_band_eV": null}, {"charges": "-1/-2", "above_valence_band_eV": 2.68, "below_conduction_band_eV": 5.32}], "capture_of_a_carrier": {"charge_before": -1, "captures": "electron", "zero_phonon_line_eV": 5.32, "relaxation_energy_eV": 1.54, "mean_phonon_energy_meV": 55, "huang_rhys_factor": 28.1, "classical_barrier_to_nonradiative_capture_eV": 2.31, "emission_peak_if_radiative_eV": 3.77, "emission_width_at_300_K_eV": 0.77}}}}, "agreement": "This defect has no settled list of stable charges in HSE06 or DD-RSH-CAM, so the functionals aren't compared on those, or on whether it has donor or acceptor levels. The one level that can be compared is (−1/−2): r²SCAN, HSE06 and DD-RSH-CAM put it 32%, 23% and 34% of the way up their gaps, and differ by 11% of the gap. Levels that aren't settled in r²SCAN, HSE06 and DD-RSH-CAM are left out of this comparison, and may differ more. These results aren't independent: the hybrids start from r²SCAN's structures and spins, or from each other's, and try no other charge, and r²SCAN takes HSE06's band edges.", "formation_energy_from_the_elements_in_mid_gap": {"about": "The guest comes from its element at 0 K, and any atom that it replaces returns to its own, so no compound limits their chemical potentials. The Fermi level is in the middle of HSE06's gap, and each method has its own lowest charge there. The elements have r²SCAN's structures and magnetic orders in each method, but for weak moments and moves worth under 0.05 eV, and any change that r²SCAN found in a larger supercell is added in each. Unless it's noted otherwise, the r²SCAN and rev-vdW-DF2 values are VASP's, shifted by our DFT code's difference from it on single points in r²SCAN. The HSE06 value comes from the same code and supercells as its levels, with no dispersion forces. The rev-vdW-DF2 value comes from single points in VASP on r²SCAN's structures and spins, at each charge within 0.5 eV of the lowest in r²SCAN. HSE06's and rev-vdW-DF2's formation energies haven't been checked against measurements.", "r²SCAN": {"program": "VASP, shifted towards our DFT code", "charge": -2, "energy_eV": 6.34}, "HSE06": {"program": "our DFT code", "charge": -2, "energy_eV": 6.28, "by_charge_with_fermi_level_at_valence_band_top_eV": {"−1": 11.28, "−2": 12.74}}, "rev-vdW-DF2": {"program": "VASP, shifted towards our DFT code", "charge": -2, "energy_eV": 6.17}, "agreement": {"on_the_sign": "they agree", "spread_eV": 0.17, "spread_as_percent_of_the_mean_size": 3}}, "explaining_quantities": {"about": "These are for the first supercell, and the charges that came out stable, except those whose energy is only an estimate. Each functional relaxes from the last one's structure, and stops once it's predicted to gain under 8 meV more (16 in r²SCAN, after its first step), so distances may be a few hundredths of an Å off its own minimum, or still the last one's. One k-point can split bonds that should be equal, by as much as 6% for a soft centre in a narrow gap, and so a splitting of that size doesn't show a real distortion. A guest's move off its site may be false too. Orbitals are Kohn–Sham ones at the supercell's one k-point, which misses the band edges, and count from that functional's own valence-band top with no correction for the cell's charge, so they aren't transition levels. The nearest atoms needn't all be bonded.", "host_band_edges_on_r²SCAN's_structure_with_the_mean_potentials_aligned": {"r²SCAN": {"valence_band_top_eV": 0.0, "conduction_band_bottom_eV": 5.23}, "HSE06": {"valence_band_top_eV": -0.82, "conduction_band_bottom_eV": 5.63}}, "host_static_permittivity_in_r²SCAN_principal_values": [11.9, 12.6, 12.6], "r²SCAN": {"moments_and_shares": "within VASP's atomic spheres", "nearest_atoms_of_the_replaced_atom_Å": {"O": [1.62, 1.62, 1.62, 1.62]}, "by_charge": {"0": {"is_settled": false, "no_atom_moved_in_this_functional": true, "nearest_atoms_Å": {"O": [1.8, 1.8, 1.81, 1.81]}, "guest_off_its_site_Å": 0.0, "largest_move_of_a_host_atom_Å": 0.22, "the_cell's_moment_μB": 2, "moment_on_the_guest_μB": 0.26, "highest_filled_orbital": {"eV": 0.04, "percent_on_the_guest": 0}, "lowest_empty_orbital": {"eV": 0.27, "percent_on_the_guest": 19}}, "-1": {"nearest_atoms_Å": {"O": [1.82, 1.82, 1.82, 1.82]}, "guest_off_its_site_Å": 0.01, "largest_move_of_a_host_atom_Å": 0.26, "percent_of_the_trapped_carrier_on_the_guest": 39}, "-2": {"nearest_atoms_Å": {"O": [1.86, 1.86, 1.86, 1.87]}, "guest_off_its_site_Å": 0.01, "largest_move_of_a_host_atom_Å": 0.26, "the_cell's_moment_μB": 0, "highest_filled_orbital": {"eV": 0.75, "percent_on_the_guest": 31}, "lowest_empty_orbital": {"eV": 5.28, "percent_on_the_guest": 0}}}}, "HSE06": {"moments_and_shares": "Hirshfeld's and Voronoi's, in our DFT code", "nearest_atoms_of_the_replaced_atom_Å": {"O": [1.62, 1.62, 1.62, 1.62]}, "by_charge": {"0": {"is_settled": false, "nearest_atoms_Å": {"O": [1.81, 1.82, 1.84, 1.88]}, "guest_off_its_site_Å": 0.08, "largest_move_of_a_host_atom_Å": 0.27, "the_cell's_moment_μB": 2, "moment_on_the_guest_μB": 0.11, "highest_filled_orbital": {"eV": 0.09, "percent_on_the_guest": 1}, "lowest_empty_orbital": {"eV": 1.88, "percent_on_the_guest": 7}}, "-1": {"is_settled": false, "nearest_atoms_Å": {"O": [1.82, 1.84, 1.84, 1.93]}, "guest_off_its_site_Å": 0.2, "largest_move_of_a_host_atom_Å": 0.32, "the_cell's_moment_μB": 1, "moment_on_the_guest_μB": 0.04, "highest_filled_orbital": {"eV": 0.38, "percent_on_the_guest": 15}, "lowest_empty_orbital": {"eV": 2.17, "percent_on_the_guest": 4}}, "-2": {"is_settled": false, "nearest_atoms_Å": {"O": [1.86, 1.87, 1.87, 1.87]}, "guest_off_its_site_Å": 0.0, "largest_move_of_a_host_atom_Å": 0.27, "the_cell's_moment_μB": 0, "highest_filled_orbital": {"eV": 0.53, "percent_on_the_guest": 17}, "lowest_empty_orbital": {"eV": 6.48, "percent_on_the_guest": 0}}}}, "DD-RSH-CAM": {"moments_and_shares": "Hirshfeld's and Voronoi's, in our DFT code", "nearest_atoms_of_the_replaced_atom_Å": {"O": [1.62, 1.62, 1.62, 1.62]}, "by_charge": {"0": {"is_settled": false, "nearest_atoms_Å": {"O": [1.82, 1.82, 1.89, 1.89]}, "guest_off_its_site_Å": 0.09, "largest_move_of_a_host_atom_Å": 0.29, "the_cell's_moment_μB": 2, "moment_on_the_guest_μB": 0.05, "highest_filled_orbital": {"eV": 0.12, "percent_on_the_guest": 1}, "lowest_empty_orbital": {"eV": 4.09, "percent_on_the_guest": 4}}, "-1": {"is_settled": false, "nearest_atoms_Å": {"O": [1.83, 1.85, 1.85, 1.95]}, "guest_off_its_site_Å": 0.22, "largest_move_of_a_host_atom_Å": 0.34, "the_cell's_moment_μB": 1, "moment_on_the_guest_μB": 0.02, "highest_filled_orbital": {"eV": 0.24, "percent_on_the_guest": 9}, "lowest_empty_orbital": {"eV": 4.53, "percent_on_the_guest": 2}}, "-2": {"is_settled": false, "nearest_atoms_Å": {"O": [1.87, 1.87, 1.87, 1.88]}, "guest_off_its_site_Å": 0.0, "largest_move_of_a_host_atom_Å": 0.28, "the_cell's_moment_μB": 0, "highest_filled_orbital": {"eV": 0.37, "percent_on_the_guest": 10}, "lowest_empty_orbital": {"eV": 8.01, "percent_on_the_guest": 0}}}}}, "structure": {"host": {"relaxed_in": "r²SCAN", "relaxed_by": "our DFT code", "origin_choice": 2, "cell": {"a": 6.623, "c": 5.988}, "sites": [["Zr", "4a", 0, 0.75, 0.125], ["Si", "4b", 0, 0.25, 0.375], ["O", "16h", 0, 0.066, 0.1958]], "starting_structure": "a measured one from the Crystallography Open Database"}, "defect_in_r²SCAN": {"supercell_vectors_Å": [[6.623, -6.623, 5.988], [6.623, 6.623, 5.988], [-6.623, -6.623, 5.988]], "the_16_nearest_atoms_from_the_guest_by_charge_Å": {"0, not settled": [["O", 0.0, 1.27, -1.28], ["O", 1.27, -0.02, 1.28], ["O", -1.27, 0.0, 1.28], ["O", 0.0, -1.27, -1.29], ["Zr", 0.0, 0.0, 3.05], ["Zr", 0.0, 0.0, -3.05], ["O", 0.0, 2.09, 2.58], ["O", 2.09, 0.0, -2.58], ["O", -2.1, 0.0, -2.58], ["O", 0.0, -2.1, 2.58], ["O", 3.28, 1.21, -0.42], ["O", 1.22, 3.28, 0.42], ["O", -3.28, 1.21, -0.42], ["O", -1.22, 3.28, 0.42], ["O", 1.22, -3.29, 0.42], ["O", -3.29, -1.22, -0.42]], "-1": [["O", -0.14, 1.27, -1.29], ["O", 1.28, -0.15, 1.29], ["O", 0.13, -1.28, -1.28], ["O", -1.28, 0.13, 1.29], ["Zr", 0.0, -0.01, 3.02], ["Zr", -0.01, -0.01, -3.02], ["O", 0.03, 2.11, 2.6], ["O", 2.11, 0.03, -2.6], ["O", -2.12, -0.04, -2.6], ["O", -0.04, -2.12, 2.6], ["O", 3.27, 1.2, -0.41], ["O", 1.2, 3.26, 0.41], ["O", -3.28, -1.22, -0.41], ["O", -1.21, -3.28, 0.41], ["O", -1.23, 3.29, 0.44], ["O", 3.29, -1.24, -0.44]], "-2": [["O", 0.0, 1.31, -1.31], ["O", 1.32, -0.02, 1.31], ["O", -1.32, -0.02, 1.31], ["O", 0.0, -1.33, -1.31], ["Zr", 0.0, -0.01, 2.99], ["Zr", 0.0, -0.01, -2.99], ["O", 0.0, 2.1, 2.59], ["O", 2.11, -0.01, -2.59], ["O", -2.12, -0.01, -2.59], ["O", 0.0, -2.13, 2.6], ["O", 1.22, 3.28, 0.43], ["O", 3.28, 1.21, -0.43], ["O", -1.23, 3.28, 0.43], ["O", -3.29, 1.22, -0.43], ["O", 3.29, -1.24, -0.43], ["O", -3.29, -1.24, -0.43]]}}}, "notes": {"on all the methods": ["Charges from 0 to −4 were calculated, in a supercell of 96 atoms whose images lie 11.1 Å apart. There, at one mean-value k-point, away from Γ, VASP relaxed 29 defect structures with PBEsol, and then, with r²SCAN, the best at each charge that the defect held. A relaxation stops, often at its first step in the second functional, once it is predicted to gain under 4 meV more in the first or 8 meV in the second (16 after its first step), and that gain is counted. One that runs out of steps may have up to 50 meV left. The size correction (after Kumagai and Oba) uses a static permittivity of 11.9 to 12.6 by axis. Of the structures in PBEsol, 12 began from random distortions, at charges of 0, −1 and −2. Where PBEsol left other forms near the best there, the lowest few were relaxed in r²SCAN too. That stage found no clearly lower state that is counted.", "At a charge of 0 at least one starting structure didn't settle, or moved atoms too far out for this cell, and is left out. No run was made at a positive charge, since the search stops where PBEsol shows no level of the defect's own for more holes, so such a state isn't ruled out.", "Only the nearest neighbours are listed, so longer bonds may be left out.", "Every value leaves out spin–orbit coupling, which in r²SCAN hardly changes the host's gap.", "The host was relaxed with its symmetry kept. On a coarser k-mesh that both codes took, VASP's gap with the supercell's PAW files differs from our DFT code's in HSE06 by +0.007 eV (+0.1%), and in DD-RSH-CAM by +0.024 eV (+0.3%).", "DD-RSH-CAM's share of exact exchange comes from the electronic permittivity in r²SCAN, and wasn't made self-consistent. Fitted to the screening in the random-phase approximation on r²SCAN's bands, its inverse range is 1.47 Å⁻¹.", "The search can still miss a lower structure. In 91 settled defects of a random sample, twelve further random starting structures at each charge that they held lowered the least energy at some Fermi level by over 0.1 eV in 11, in r²SCAN's first supercell. The median of those falls was 0.4 eV (17% of the gap), and the largest 1.9 eV. Counting unstable charges too, 27 of 424 states fell by over 0.1 eV. This record's values include no such further random structures.", "To scale any error here, 0.1 eV is 1.6% of this crystal's gap in HSE06. The tests and other runs of ours that the methods' notes cite mostly used earlier builds of the programs."], "on r²SCAN": ["Aligned by the mean electrostatic potential, HSE06's valence-band top lies 0.82 eV below r²SCAN's, and its conduction-band bottom 0.40 eV above r²SCAN's, whose gap is 5.23 eV with the supercell's settings. Unless it is said below, a deep level stays put while those edges move, so its depth changes by that edge's shift.", "With r²SCAN, VASP also relaxed the states that are stable or nearly so in a larger supercell, of 252 atoms whose images lie 14.5 Å apart, and corrected them likewise. That changed their energies by +0.01 eV at 0, +0.01 eV at −1, 0.00 eV at −1 with the hole trapped, +0.01 eV at −1 with the hole trapped in another way and −0.01 eV at −2. The results include those changes, while the structures and the relaxation that follows a capture are the first cell's. Any other charge takes the change of the nearest one that was repeated without a trapped carrier. Counting from the valence-band top, the first cell alone gave (0/−1) unsettled at 1.04 eV; (−1/−2) at 2.06 eV.", "At the level (−1/−2) the hole is localised on a single Zn (one with 4 O neighbours). Its energy is taken from the orbital that it empties, in the distorted cell with that orbital filled, since r²SCAN would spread it out, and moves with the valence-band top from r²SCAN to HSE06.", "At a charge of −2, it has 4 O at 1.86 Å, where Si had 4 O at 1.62 Å. At a charge of 0, with two unpaired electrons and 79% of the atoms' spin on four O and one Zn, it has 4 O at 1.81 Å, where Si had 4 O at 1.62 Å. At a charge of −1 the defect has the localised hole. 39% of its orbital is on one Zn, with 47% in all on four O nearby. The Zn's 4 bonds to O, of 1.86 Å, shorten by 0.04 Å.", "The following capture's numbers are only for information, and aren't settled, since the carrier is loosely trapped, and in an earlier test in GaN such a one's emission came out 0.8 eV too low, or 23% of its gap. At a charge of −1 the defect can capture an electron from the conduction-band bottom, which frees 4.41 eV. The atoms then move, by 1.6 amu^½ Å in mass-weighted distance, and give 0.79 eV to phonons, so the emission peaks at 3.62 eV. Of that relaxation, 0.30 eV is the correction for the cell's size, mostly for the ions' polarisation beyond it. The motion and its forces are only those within the cell. By the forces that set off that motion, the phonons' mean energy is 81 meV, and so the Huang–Rhys factor is 9.7. That makes the band 0.60 eV wide at half its height in the cold, and 0.62 eV at 300 K. The two states' parabolas cross 4.2 eV up, which is the classical barrier to capture without light. Any error in HSE06's gap passes into these energies.", "At a charge of 0 the second hole comes out 1.00 eV less deep than the first, but from plain r²SCAN, which tends to spread such carriers. So that charge may well lie lower, and its energy and levels aren't settled. By this method a hole also traps itself in the perfect crystal, by 0.32 eV, so no more than the rest of its depth binds it to the defect.", "These numbers aren't settled, and are only for information. With the Fermi level at the valence-band top, the formation energy came out at 4.79 eV at a charge of 0. Counted from the valence-band top, the runs put the level (0/−1) at 1.04 eV.", "O₂ is taken as no richer than at 1000 K and 1 bar, and all else is at 0 K. With the Fermi level less than 2.52 eV below the conduction-band bottom its energy is below zero, so it would form until it had pushed the Fermi level back.", "In GaN, two holes that spread as far over their neighbours as this one still came out about 0.2 eV too deep, or 6% of its gap, in the larger supercell. HSE06 often makes so wide a gap too narrow, by a few tenths of an eV or, in the widest, by over 2 eV, so levels may lie further from one edge or both than is given, and one just inside the true gap may be missed. The edges' error also passes into the formation energies of charged states, and of those with a shallow or localised carrier.", "The chemical potentials rest on energies at 0 K in r²SCAN, by our DFT code, of the elements, the host and any competing phases, each relaxed within its symmetry and searched for lower magnetic states in small cells. Those phases were picked from lists of known and predicted crystals by earlier calculations and learned potentials' estimates, so one may have been missed. Unmeasured cells that seem to be only the host with a little of the guest weren't counted.", "Between the charges 0 and −2 this Zn's Bader charge changes by only 0.18 e, so the carriers that make that difference probably lie mostly on the host's atoms."], "on HSE06": ["Our DFT code then relaxed the perfect cell and six of the defect's structures in HSE06, on the same lattice. The perfect cell's atoms moved by up to 0.01 Å, which gained 0.02 eV, and the defect's structures were given the same moves beforehand. The valence-band top and the gap of 6.46 eV are HSE06's by our DFT code for the crystal's own cell, whose atoms were relaxed likewise, but on a k-mesh and with its symmetry kept. That widened the gap by 0.01 eV.", "The study in r²SCAN has these doubts. At a charge of 0 the second hole comes out 1.00 eV less deep than the first, but from plain r²SCAN, which tends to spread such carriers. So that charge may well lie lower, and its energy and levels aren't settled. By this method a hole also traps itself in the perfect crystal, by 0.32 eV, so no more than the rest of its depth binds it to the defect. The hybrid started only from its structures and what those became in the other hybrid, so a level beside a charge of 0 isn't settled here either.", "At each structure's end our DFT code searched for a lower electronic state, with the net spin free. The atoms were held in that search, so it can miss a state that is lower only once they have moved. For the states that count it found none more than 0.03 eV lower.", "At a charge of 0 the defect was also relaxed from the structure and spin that it has in DD-RSH-CAM, which gave no clearly lower state that it holds tightly. At a charge of −1 the defect was also relaxed from the structure and spin that it has in DD-RSH-CAM, which gave the state that counts, whose gain on relaxing is from there.", "With r²SCAN, VASP also relaxed the states that are stable or nearly so in a larger supercell, of 252 atoms whose images lie 14.5 Å apart, and corrected them likewise. That changed their energies by +0.01 eV at 0, +0.01 eV at −1 and −0.01 eV at −2. HSE06 wasn't run in that cell, and its energies at those charges are given the same changes. Any other charge takes the change of the nearest one that was repeated without a trapped carrier. Where its own hole is spread and not trapped, that state takes the change of the one without it.", "As the Fermi level rises through the gap, the defect's charge seems to go from 0 to −1, then −2. (0/−1) isn't settled, and came out 1.08 eV above the valence-band top and 5.37 eV below the conduction-band bottom. (−1/−2) lies 1.46 eV above the valence-band top and 5.00 eV below the conduction-band bottom. No positive state was found to be stable in the gap.", "Counting from the valence-band top, the study from r²SCAN's energies, in HSE06's gap of 6.45 eV on r²SCAN's structure, has (0/−1) unsettled at 1.04 eV; (−1/−2) at 2.04 eV. That study's energy at a charge of −1 isn't plain r²SCAN's, whose self-interaction tends to spread a carrier. The trapped hole's energy is taken from its orbital, as calculated in the same structure without that carrier. Not all of that study's levels are settled.", "At a charge of −2, it has 4 O at 1.87 Å, where Si had 4 O at 1.62 Å. At a charge of −1, with one unpaired electron and 80% of the atoms' spin on one O, it has 4 O at 1.82 to 1.93 Å, where Si had 4 O at 1.62 Å. At a charge of 0, with two unpaired electrons and 75% of the atoms' spin on two O, it has 4 O at 1.81 to 1.88 Å, where Si had 4 O at 1.62 Å.", "The defect's own relaxation in HSE06 gained 0.39 eV at 0, 0.02 eV at −1 and 0.01 eV at −2. With self-interaction taken out, the study in r²SCAN traps a hole 2.04 eV from the valence-band top, at a charge of −1. Methods can differ by half an eV or more on such a carrier, even on one structure.", "At a charge of −1 the defect can capture an electron from the conduction-band bottom, which frees 5.00 eV. The atoms then move, by 2.6 amu^½ Å in mass-weighted distance, and give 1.31 eV to phonons, so the emission peaks at 3.69 eV. Of that relaxation, 0.35 eV is the correction for the cell's size, mostly for the ions' polarisation beyond it. The motion and its forces are only those within the cell. By the forces that set off that motion, the phonons' mean energy is 57 meV, and so the Huang–Rhys factor is 23. That makes the band 0.64 eV wide at half its height in the cold, and 0.72 eV at 300 K. The two states' parabolas cross 2.6 eV up, which is the classical barrier to capture without light. Any error in HSE06's gap passes into these energies. Stiff modes rule the phonons' mean energy, so the Huang–Rhys factor is a lower bound. This hybrid's light, as it's calculated here, wasn't checked against measurement.", "HSE06 often makes so wide a gap too narrow, by a few tenths of an eV or, in the widest, by over 2 eV, so levels may lie further from one edge or both than is given, and one just inside the true gap may be missed.", "The search can miss holes that are trapped on separate anions, and the hybrid was given a further start for them only where its notes say so, on one choice of atoms. So a state with several holes may lie lower than any here, by some tenths of an eV or more, which would move or add levels on the valence band's side."], "on DD-RSH-CAM": ["Our DFT code then relaxed the perfect cell and six of the defect's structures in DD-RSH-CAM, on the same lattice. The perfect cell's atoms moved by up to 0.01 Å, which gained 0.13 eV, and the defect's structures were given the same moves beforehand. The valence-band top and the gap of 8.00 eV are DD-RSH-CAM's by our DFT code for the crystal's own cell, whose atoms were relaxed likewise, but on a k-mesh and with its symmetry kept. That narrowed the gap by 0.01 eV. DD-RSH-CAM's share of exact exchange falls from 100% at short range to 26% at long range, which is the inverse of the crystal's electronic permittivity, and is half way between at 0.3 Å. Where a band edge is made of d levels whose shell isn't full, DD-RSH-CAM's gap can be far too wide: by 1 to 3 eV in the monoxides from MnO to NiO (Liu et al., 2020, J. Phys.: Condens. Matter 32, 015502). In our tests it is 0.7 eV too wide in TiO₂, whose shell is empty, and in LiCoO₂, whose cobalt has no moment, it is 6.5 eV where HSE06 gives 4.2.", "The study in r²SCAN has these doubts. At a charge of 0 the second hole comes out 1.00 eV less deep than the first, but from plain r²SCAN, which tends to spread such carriers. So that charge may well lie lower, and its energy and levels aren't settled. By this method a hole also traps itself in the perfect crystal, by 0.32 eV, so no more than the rest of its depth binds it to the defect. The hybrid started only from its structures and what those became in the other hybrid, so a level beside a charge of 0 isn't settled here either.", "At each structure's end our DFT code searched for a lower electronic state, with the net spin free. The atoms were held in that search, so it can miss a state that is lower only once they have moved. For the states that count it found none more than 0.03 eV lower.", "At a charge of 0 the defect was also relaxed from the structure and spin that it has in HSE06, which gave no clearly lower state that it holds tightly. At a charge of −1 the defect was also relaxed from the structure and spin that it has in HSE06, which gave no clearly lower state that it holds tightly.", "With r²SCAN, VASP also relaxed the states that are stable or nearly so in a larger supercell, of 252 atoms whose images lie 14.5 Å apart, and corrected them likewise. That changed their energies by +0.01 eV at 0, +0.01 eV at −1 and −0.01 eV at −2. DD-RSH-CAM wasn't run in that cell, and its energies at those charges are given the same changes. Any other charge takes the change of the nearest one that was repeated without a trapped carrier. Where its own hole is spread and not trapped, that state takes the change of the one without it.", "As the Fermi level rises through the gap, the defect's charge seems to go from 0 to −1, then −2. (0/−1) isn't settled, and came out 2.19 eV above the valence-band top and 5.81 eV below the conduction-band bottom. (−1/−2) lies 2.68 eV above the valence-band top and 5.32 eV below the conduction-band bottom. No positive state was found to be stable in the gap.", "Counting from the valence-band top, the study from r²SCAN's energies, in HSE06's gap of 6.4 eV, has (0/−1) unsettled at 1.04 eV; (−1/−2) at 2.04 eV. That puts (−1/−2) 4.41 eV below HSE06's conduction-band bottom. That study's energy at a charge of −1 isn't plain r²SCAN's, whose self-interaction tends to spread a carrier. The trapped hole's energy is taken from its orbital, as calculated in the same structure without that carrier. Not all of that study's levels are settled.", "At a charge of −2, it has 4 O at 1.87 Å, where Si had 4 O at 1.62 Å. At a charge of −1, with one unpaired electron and 88% of the atoms' spin on one O, it has 4 O at 1.83 to 1.95 Å, where Si had 4 O at 1.62 Å. At a charge of 0, with two unpaired electrons and 86% of the atoms' spin on two O, it has 4 O at 1.82 to 1.89 Å, where Si had 4 O at 1.62 Å.", "The defect's own relaxation in DD-RSH-CAM gained 1.08 eV at 0, 0.90 eV at −1 and 0.04 eV at −2. With self-interaction taken out, the study in r²SCAN traps a hole 2.04 eV from the valence-band top, at a charge of −1. Methods can differ by half an eV or more on such a carrier, even on one structure.", "At a charge of −1 the defect can capture an electron from the conduction-band bottom, which frees 5.32 eV. The atoms then move, by 2.9 amu^½ Å in mass-weighted distance, and give 1.54 eV to phonons, so the emission peaks at 3.77 eV. Of that relaxation, 0.36 eV is the correction for the cell's size, mostly for the ions' polarisation beyond it. The motion and its forces are only those within the cell. By the forces that set off that motion, the phonons' mean energy is 55 meV, and so the Huang–Rhys factor is 28. That makes the band 0.69 eV wide at half its height in the cold, and 0.77 eV at 300 K. The two states' parabolas cross 2.3 eV up, which is the classical barrier to capture without light. Any error in DD-RSH-CAM's gap passes into these energies. Stiff modes rule the phonons' mean energy, so the Huang–Rhys factor is a lower bound. This hybrid's light, as it's calculated here, wasn't checked against measurement.", "The search can miss holes that are trapped on separate anions, and the hybrid was given a further start for them only where its notes say so, on one choice of atoms. So a state with several holes may lie lower than any here, by some tenths of an eV or more, which would move or add levels on the valence band's side."]}, "run_times": ["HSE06 single point, with a search for lower states, in our DFT code, 2 runs (96 atoms): 152 to 1,209 s each on 8 vCPUs (AMD EPYC, Intel Xeon).", "HSE06 relaxation, with a search for lower states, in our DFT code, 7 runs (96 atoms): 445 to 7,577 s each on 8 vCPUs (AMD EPYC, Intel Xeon).", "HSE06 band edges of the host in our DFT code (12 atoms): 14 s on 16 vCPUs (AMD EPYC).", "HSE06 relaxation of the host's own cell in our DFT code (12 atoms): 37 s on 8 vCPUs (Intel Xeon).", "HSE06 band edges of the host in our DFT code (12 atoms): 145 s on 8 vCPUs (Intel Xeon).", "DD-RSH-CAM single point, with a search for lower states, in our DFT code, 2 runs (96 atoms): 566 to 888 s each on 8 vCPUs (AMD EPYC, Intel Xeon).", "DD-RSH-CAM relaxation, with a search for lower states, in our DFT code, 7 runs (96 atoms): 405 to 7,809 s each on 8 vCPUs (AMD EPYC, Intel Xeon).", "DD-RSH-CAM band edges of the host in our DFT code (12 atoms): 18 s on 16 vCPUs (AMD EPYC).", "DD-RSH-CAM relaxation of the host's own cell in our DFT code (12 atoms): 68 s on 8 vCPUs (AMD EPYC).", "DD-RSH-CAM band edges of the host in our DFT code (12 atoms): 216 s on 8 vCPUs (Intel Xeon).", "HSE06 single point of a reference in our DFT code, 2 runs (2 atoms): 11 to 28 s each on 8 vCPUs (AMD EPYC).", "r²SCAN single point, with a search for lower states, in our DFT code, 4 runs (96 atoms): 52 to 644 s each on 8 vCPUs (AMD EPYC, Intel Xeon).", "r²SCAN single point of a reference in our DFT code, 2 runs (2 atoms): 3 to 6 s each on 8 vCPUs (AMD EPYC)."]}